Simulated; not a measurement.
{"material": "ScRh", "space_group": "Pm-3m (221)", "method": "Plane-wave PAW DFT in our DFT code, on a perfect, fully ordered crystal, which may really be disordered, or stable only at another pressure or temperature. The main method, r²SCAN, relaxed it at 0 K within its space group, and searched its primitive cell for a lower electronic or magnetic state. Its Fermi surface is in r²SCAN, PBEsol, LAK (the meta-GGA of Lebeda, Aschebrock and Kümmel), HSE06 and r²SCAN with spin–orbit coupling, all from that structure and any moments, with no further search. Spin–orbit coupling is left out unless it's named. The interpolated bands were cut into sheets at a row of energies, for a thermal mean at 295 K, and Chambers's formula was summed over the electrons' semiclassical orbits on them, without magnetic breakdown. Except in any section on phonons, the scattering isn't calculated. Every state is assumed to have either the same mean free path λ or the same relaxation time, whose size then cancels from the weak-field Hall coefficient.", "definitions": "The Hall tensor R is that of E = (R B) × J, and is negative for electrons. Its mean is a third of its trace. The Hall density is 1/|eR|, from that mean, and counts the carriers only for a single round pocket. ρλ is the resistivity times an equal path, and its mean is that of the mean conductivity. The Hall mobility is the size of the mean R over the mean resistivity, so in an anisotropic metal it mixes directions. It's left out where the anisotropy is extreme, or puts it above the mobility for every choice of axes. The ballistic conductance is per area of the named plane. x lies along a, y in the plane of a and b, and z at right angles to both.", "tests": "Our tests, as shares of a Hall tensor's largest component (or of 0.5e-10 m³/C, if that is more), for assumed scattering: in the main method, finer meshes and sheets moved about 4,000 metals' tensors at 0 K by a median 0.3%, about one in 100 by over 10%, and the worst by 56%. Our own sum over the triangles stands in for the orbits where the usual sheets failed, where ρλ differs over tenfold between directions, or where the tensors at 0 and 295 K lie very far apart. In PBEsol, VASP with BoltzTraP2 repeated 131 cells of up to 8 atoms within a median 2.5% for equal paths and 5% for equal times, though a tenth were over about 20% off, and the worst 73%. The finer settings moved the mean transverse magnetoresistance at 100 T nm by a median 0.3% of itself and up to 20%, where it's over 0.001%. HSE06's k-mesh is twice as coarse as the others', and neither it nor the phonons' meshes were tested.", "lab_check": "Our Hall coefficients missed their lab check, which was fixed beforehand for equal paths. In 15 nonmagnetic compounds at room temperature, two of them silicides and none an aluminide, the main method's differed from the measured ones by a median 59%, with one sign wrong, and 5 of 14 elements' signs were wrong too. For equal times the compounds' differed by 57%, with no sign wrong. With the phonons' own scattering they differed by 39%, with no sign wrong, in the 14 that gave a value. Most of the measurements are of films or were read off figures, and three doubtful ones were left out. Other studies of three of our worst misses, which we looked for only afterwards, differ from those used by up to tenfold and lie nearer to ours, so these figures may overstate our errors up to twofold.", "series": ["Crystals in Pm-3m with 1 Rh and 1 X in the primitive cell: Hall coefficients", "Crystals in Pm-3m with 1 Sc and 1 X in the primitive cell: Hall coefficients"], "doubts": ["Some of these results are doubtful; see the notes after them."], "with_the_phonons'_scattering": {"method": "The linearised Boltzmann equation was solved at 295 K, at each functional's own 0 K lattice and without spin–orbit coupling, with harmonic phonons and their couplings from density-functional perturbation theory. It leaves out thermal expansion, anharmonicity, defects and all other scattering. The mean free path is ρλ over the resistivity, averaged over three axes.", "doubts": ["Some of these results are doubtful; see the notes after them."], "by_method": {"r²SCAN": {"Hall_coefficient_1e-10_m3_C": 1.67, "resistivity_uohm_cm": 3.62, "mean_free_path_nm": 48.1, "Hall_mobility_cm2_V_s": 46.0, "cell_lengths_A": [3.21, 3.21, 3.21]}, "PBEsol": {"Hall_coefficient_1e-10_m3_C": 1.75, "resistivity_uohm_cm": 3.56, "mean_free_path_nm": 45.5, "Hall_mobility_cm2_V_s": 49.0, "cell_lengths_A": [3.186, 3.186, 3.186]}, "RPBE": {"Hall_coefficient_1e-10_m3_C": 1.53, "resistivity_uohm_cm": 3.71, "mean_free_path_nm": 44.7, "Hall_mobility_cm2_V_s": 41.0, "cell_lengths_A": [3.257, 3.257, 3.257]}}, "the_resistivity's_lab_check": "This method missed its lab check. At room temperature the main method differed from the measured phonon-limited resistivities of 10 compounds by a factor of 1.6 on average (7 too low). Studies of one compound can differ by 70%. It differed from 16 less certain values, most of which include defects' resistance, by a factor of 1.9 on average (15 too low).", "notes_on_the_results": {"doubts": ["In r²SCAN and RPBE the resistivity hadn't converged with the scattering's mesh."]}}, "Hall_coefficient_at_295_K_for_assumed_scattering_1e-10_m3_C": {"r²SCAN": {"equal_mean_free_paths": 1.54, "equal_relaxation_times": 4.12}, "PBEsol": {"equal_mean_free_paths": 1.27, "equal_relaxation_times": 3.97}, "LAK": {"equal_mean_free_paths": 1.86, "equal_relaxation_times": 4.5}, "HSE06": {"equal_mean_free_paths": 1.96, "equal_relaxation_times": 4.28}, "r²SCAN with spin–orbit coupling": {"equal_mean_free_paths": 1.61, "equal_relaxation_times": 4.22}}, "its_mean_for_equal_paths": {"sign": "All 5 methods with a value have it positive, though they share that assumption.", "range_across_methods_1e-10_m3_C": 0.69, "as_percent_of_their_mean_size": 42.0}, "from_that_mean": {"r²SCAN": {"sign": "as of holes", "Hall_density_1e22_per_cm3": 4.06, "Hall_density_per_atom": 0.672, "Hall_mobility_for_each_nm_of_path_cm2_V_s": 0.881}, "PBEsol": {"sign": "as of holes", "Hall_density_1e22_per_cm3": 4.91, "Hall_density_per_atom": 0.812, "Hall_mobility_for_each_nm_of_path_cm2_V_s": 0.777}, "LAK": {"sign": "as of holes", "Hall_density_1e22_per_cm3": 3.35, "Hall_density_per_atom": 0.555, "Hall_mobility_for_each_nm_of_path_cm2_V_s": 0.959}, "HSE06": {"sign": "as of holes", "Hall_density_1e22_per_cm3": 3.18, "Hall_density_per_atom": 0.527, "Hall_mobility_for_each_nm_of_path_cm2_V_s": 0.954}, "r²SCAN with spin–orbit coupling": {"sign": "as of holes", "Hall_density_1e22_per_cm3": 3.87, "Hall_density_per_atom": 0.641, "Hall_mobility_for_each_nm_of_path_cm2_V_s": 0.898}}, "by_band_in_r²SCAN_for_equal_paths": {"about": "The bands near the Fermi level, upwards in energy, but for those with next to no part. Two that a screw axis sticks together on a face of the zone count as one.", "bands": [{"percent_of_the_conductivity": 53.5, "part_of_the_mean_Hall_coefficient_1e-10_m3_C": 4.34}, {"percent_of_the_conductivity": 40.9, "part_of_the_mean_Hall_coefficient_1e-10_m3_C": -2.03}, {"percent_of_the_conductivity": 5.6, "part_of_the_mean_Hall_coefficient_1e-10_m3_C": -0.765}]}, "magnetoresistance": {"about": "The rise of the resistivity in a field, in % and to no finer than 0.001, for equal paths. It depends only on the field times the path. A mean is over fields and currents along x, y and z. These values have no lab check.", "transverse_mean": {"r²SCAN": {"100 T nm": 3.0, "1000 T nm": 64.0}, "PBEsol": {"100 T nm": 3.1, "1000 T nm": 63.0}, "LAK": {"100 T nm": 2.8, "1000 T nm": 63.0}, "HSE06": {"100 T nm": 2.7, "1000 T nm": 63.0}, "r²SCAN with spin–orbit coupling": {"100 T nm": 2.7, "1000 T nm": 62.0}}, "longitudinal_mean": {"r²SCAN": {"100 T nm": 0.29, "1000 T nm": 2.8}, "PBEsol": {"100 T nm": 0.29, "1000 T nm": 3.0}, "LAK": {"100 T nm": 0.29, "1000 T nm": 2.5}, "HSE06": {"100 T nm": 0.28, "1000 T nm": 2.4}, "r²SCAN with spin–orbit coupling": {"100 T nm": 0.29, "1000 T nm": 3.1}}}, "Fermi_surface": {"r²SCAN": {"rho_lambda_1e-16_ohm_m2": 17.4, "mean_speed_1e5_m_s": 7.33, "ballistic_conductance_1e15_S_m2": {"(001)": 0.422, "(110)": 0.436, "(111)": 0.44}}, "PBEsol": {"rho_lambda_1e-16_ohm_m2": 16.4, "mean_speed_1e5_m_s": 6.91, "ballistic_conductance_1e15_S_m2": {"(001)": 0.446, "(110)": 0.465, "(111)": 0.471}}, "LAK": {"rho_lambda_1e-16_ohm_m2": 19.4, "mean_speed_1e5_m_s": 7.38, "ballistic_conductance_1e15_S_m2": {"(001)": 0.386, "(110)": 0.39, "(111)": 0.39}}, "HSE06": {"rho_lambda_1e-16_ohm_m2": 20.6, "mean_speed_1e5_m_s": 8.33, "ballistic_conductance_1e15_S_m2": {"(001)": 0.368, "(110)": 0.368, "(111)": 0.365}}, "r²SCAN with spin–orbit coupling": {"rho_lambda_1e-16_ohm_m2": 17.9, "mean_speed_1e5_m_s": 7.18, "ballistic_conductance_1e15_S_m2": {"(001)": 0.409, "(110)": 0.424, "(111)": 0.428}}}, "at_0_K": {"Hall_coefficient_1e-10_m3_C": {"r²SCAN": {"equal_mean_free_paths": 1.59, "equal_relaxation_times": 4.21}}, "largest_change_of_a_component_with_finer_meshes_and_sheets_in_r²SCAN": {"equal_mean_free_paths": {"1e-10_m3_C": 0.001, "percent_of_the_largest_component": 0.0}, "equal_relaxation_times": {"1e-10_m3_C": 0.004, "percent_of_the_largest_component": 0.1}}}, "copper_calculated_likewise": {"Hall_coefficient_at_295_K_1e-10_m3_C": {"with_the_phonons'_scattering": {"r²SCAN": -0.399, "PBEsol": -0.389, "RPBE": -0.477}, "equal_mean_free_paths": {"r²SCAN": -0.357, "PBEsol": -0.358, "LAK": -0.35, "HSE06": -0.375}, "equal_relaxation_times": {"r²SCAN": -0.452, "PBEsol": -0.453, "LAK": -0.444, "HSE06": -0.472}}, "transverse_magnetoresistance_at_100_T_nm_percent": {"r²SCAN": 0.027, "PBEsol": 0.027, "LAK": 0.027, "HSE06": 0.028}}, "structure_in_r²SCAN": {"conventional_cell": {"lengths_A": [3.2102, 3.2102, 3.2102], "angles_deg": [90.0, 90.0, 90.0]}, "primitive_vectors_A": [[3.2102, 0.0, 0.0], [0.0, 3.2102, 0.0], [0.0, 0.0, 3.2102]], "fractional_sites": [["Sc", 0.0, 0.0, 0.0], ["Rh", 0.5, 0.5, 0.5]]}, "notes_on_the_results": {"doubts": ["In r²SCAN its bands' parts of the mean Hall coefficient for equal paths nearly cancel, so unequal scattering could change even its sign."]}, "run_times": ["r²SCAN relaxation of the crystal, with a search for lower electronic states, in our DFT code (2 atoms): 18 s on 32 vCPUs (Intel Xeon).", "r²SCAN Fermi sheets at 295 K, with their orbits in a magnetic field, in our DFT code (2 atoms): 193 s on 16 vCPUs (Intel Xeon).", "r²SCAN Fermi sheets at 0 K, with their orbits in a magnetic field, in our DFT code, 2 runs (2 atoms): 10 to 16 s each on 16 vCPUs (AMD EPYC, Intel Xeon).", "PBEsol Fermi sheets at 295 K, with their orbits in a magnetic field, in our DFT code (2 atoms): 101 s on 16 vCPUs (Intel Xeon).", "LAK Fermi sheets at 295 K, with their orbits in a magnetic field, in our DFT code (2 atoms): 121 s on 16 vCPUs (Intel Xeon).", "HSE06 Fermi sheets at 295 K, with their orbits in a magnetic field, in our DFT code (2 atoms): 26 s on 16 vCPUs (AMD EPYC 9R45).", "r²SCAN with spin–orbit coupling Fermi sheets at 295 K, with their orbits in a magnetic field, in our DFT code (2 atoms): 168 s on 16 vCPUs (Intel Xeon).", "r²SCAN phonons and their Hall coefficient, in our DFT code (2 atoms): 390 s on 32 vCPUs (Intel Xeon).", "PBEsol relaxation of the crystal, with a search for lower electronic states, in our DFT code (2 atoms): 10 s on 32 vCPUs (AMD EPYC).", "PBEsol phonons and their Hall coefficient, in our DFT code (2 atoms): 395 s on 32 vCPUs (AMD EPYC).", "RPBE relaxation of the crystal, with a search for lower electronic states, in our DFT code (2 atoms): 18 s on 32 vCPUs (AMD EPYC 9755).", "RPBE phonons and their Hall coefficient, in our DFT code (2 atoms): 815 s on 32 vCPUs (AMD EPYC 9755)."]}